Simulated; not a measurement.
{"formula": "C12H8Br2CoN4", "space_group": "Pnnm", "property": "band gap and magnetic moments under pressure", "method": {"name": "r²SCAN+rVV10, from cells of slightly less and more volume with the shape and atoms relaxed, at 0 K", "program": "dft", "known_error": "In our tests of r²SCAN on nine mostly stiff crystals without moments, the gap's dE/d ln V was on average 1.0 eV from the measured one and its dE/dP 7 meV per GPa, though a soft crystal's error per GPa can be many times that, and those tests say nothing of a magnet's slopes."}, "notes": ["The remaining notes are on the crystal's structure and ground state.", "Without a U, the gap in r²SCAN+rVV10 of a compound with moments on an open d shell can be several times too narrow.", "r²SCAN+rVV10 can choose the wrong magnetic order, or give one to a crystal that really has none."], "caution": "Some of these results are doubtful; see the notes after them.", "structure": {"cell": {"a": 6.844, "b": 26.759, "c": 3.696}, "sites": [["Co", "2a", 0, 0, 0], ["C", "4g", 0.0601, 0.2003, 0], ["C", "4g", 0.009, 0.8878, 0], ["C", "4g", 0.0801, 0.839, 0], ["C", "4g", 0.282, 0.831, 0], ["C", "4g", 0.3195, 0.9201, 0], ["C", "4g", 0.4013, 0.8727, 0], ["N", "4g", 0.1843, 0.2296, 0], ["N", "4g", 0.1257, 0.9276, 0], ["H", "4g", 0.1461, 0.1048, 0], ["H", "4g", 0.3406, 0.7935, 0], ["H", "4g", 0.4104, 0.9532, 0], ["H", "4g", 0.4415, 0.1314, 0], ["Br", "4g", 0.2597, 0.529, 0]], "relaxed_in": "r²SCAN+rVV10", "starting_structure": "a measured one from the Crystallography Open Database"}, "values": {"gap_slope_with_pressure_meV_per_GPa": null, "gap_slope_with_log_volume_eV": null, "least_direct_gap_slope_with_log_volume_eV": null, "log_moment_slope_with_log_volume": null, "hydrostatic_bulk_modulus_GPa": null}, "ground_state": {"method": "r²SCAN+rVV10", "program": "dft", "energy_above_hull_meV_per_atom": 286, "band_gap_eV": 1.6, "magnetic_order": "ferromagnetic", "kind_of_order_is_decided_in_this_method": false}, "notes_on_the_results": {"notes": ["Under pressure the structure rearranges, with atoms moving by up to 0.14 Å, so the numbers that follow may be far off, and don't count as results. With 2% less and more volume (steps of 0.02 in ln V), and the shape and atoms relaxed, in the same magnetic order, the pressure changes by +0.25 and −0.19 GPa, which is a bulk modulus of 11.0 GPa. Each 1% of volume changes a by 0.54%, b by 0.15% and c by 0.31%. The r²SCAN+rVV10 gap changes by −32 meV when squeezed and by +16 meV when stretched. Those make no single slope, as the top of the valence bands moves to another k-point when squeezed. The squeezed side alone gives a dE/d ln V of 1.58 eV and the stretched side 0.81, and neither counts as a result. The least direct gap changes by −4 meV when squeezed and by +5 meV when stretched, so its dE/d ln V is 0.21 eV and its dE/dP is −19.2 meV per GPa. The integral of the spin density's size, which is 0.12 μB per atom, changes by +0.05% when squeezed and by −0.06% when stretched, so d ln m/d ln V is −0.03. The net moment doesn't change.", "Its elastic constants didn't settle whether the structure is mechanically stable, and these results are for it with its symmetry kept.", "The remaining notes are on the crystal's structure and ground state.", "The crystal's relaxation moved far from the starting structure.", "Its volume ends 6% smaller than in the measured structure from which it began. The calculation leaves out thermal and zero-point expansion.", "An atom of Co has a shortest bond of 2.12 Å, against 2.33 in the starting structure.", "The magnetic order is undecided, since the lowest states are too close to rank with confidence."]}, "run_times": {"this_property": ["r²SCAN+rVV10 relaxation in a fixed cell, 8 runs (54 atoms, 56 k-points, spin-polarised): from 37 s (3 steps) to 2.9 min (6 steps) on 16 vCPUs, summing to 13 min.", "r²SCAN+rVV10 single point with band energies, 3 runs (54 atoms, 56 k-points, bands at 24 k-points, spin-polarised): 50 to 55 s each on 16 vCPUs (Intel Xeon), summing to 2.6 min.", "Together these used 4.2 vCPU-hours."]}}